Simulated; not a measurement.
{"subject": "Diffusion of one Mo adatom on two layers of pseudomorphic Rh on Cu(111)", "series": ["Adatoms on two layers of pseudomorphic Rh on Cu(111), in which the adatom changes", "Mo adatoms on Cu(111), with a pseudomorphic cap beneath them, in which the cap changes"], "method": {"r²SCAN+rVV10": "Plane-wave PAW in the DFT code, with a cutoff of 450 eV (the middle of a smooth one), 3 × 3 k-points centred on Γ, Gaussian smearing of 0.15 eV extrapolated to zero, and a dipole correction. Spin is collinear, with a free moment. Each site and saddle is converged to 0.03 eV/Å on DFT's own forces, and each saddle's DFT curvature along its path is negative or nearly zero, unless a doubt says otherwise. Forces had an SCF tolerance of 1e-6 eV an atom, which is looser than the default. Each energy had the default, and the program's search for lower electronic states. In a magnetic slab that search keeps the order of the slab's moments.", "PBEsol": "Converged in the same way at its own lattice constant (+0.1%), with a cutoff of 420 eV. r²SCAN+rVV10's points didn't give its barriers, so it had a search of its own, from those paths.", "RPBE": "Converged in the same way at its own lattice constant (+3.2%), with a cutoff of 420 eV. r²SCAN+rVV10's points didn't give its barriers, so it had a search of its own, from those paths.", "search": "The learned potential PET-MAD-S v1.6.0, corrected to this case's 381 r²SCAN+rVV10 points, proposed the structures. From 10 unlike places it found 38 sites and traced 73 paths between sites, and 4 exchanges with one surface atom, of which DFT followed the lowest if it came within about 0.6 eV of the hops. Every energy here is DFT's, but which sites a saddle joins, and the stability of each point in other directions, rest on that corrected potential.", "left_out": "The energies have no zero-point or thermal part, and no spin–orbit coupling. The cell is neutral, and the surface has no defects but those named."}, "known_errors": ["No measurement on a strained, capped, alloyed or partly covered metal was compared. Against 87 measured barriers on flat faces, mostly of metals, r²SCAN+rVV10's median error is 26% (0.08 eV), more often too high than too low, which misses our mark of 20%. Between cases that share an adatom or a substrate and differ by over 0.1 eV, it has the right order in 169 of 186 pairs, with a mean error of 47% of the mean difference. The measurements have errors too, and those of different laboratories sometimes differ severalfold. On the 67 that all three have, the median errors are 25% in r²SCAN+rVV10, 26% in PBEsol and 19% in RPBE.", "Against 26 measured adsorption energies of metal atoms, nearly all on metals, r²SCAN+rVV10's median error is 26% (0.53 eV; always guessing the measured median gives 15%), and it binds too strongly in 21. That misses our mark of 10%.", "A harder search from other starts, begun on another potential, was made for 24 random cases of this sort. It changed none of 31 barriers by over 0.03 eV, and 2 more had a value in only one of the searches. Rearranged structures are only met by chance, and it met one over 0.1 eV below the usual search's lowest in 1 of those cases. In one its lowest site was 1.6 eV (20%) higher.", "In 15 random cases on flat metals, two more layers with a finer k-mesh and more vacuum changed barriers by a mean of 0.01 eV (2% of their mean size) and at most 0.03 eV, and adsorption energies by a mean of 0.04 eV (1% or less of their mean size) and at most 0.14 eV. In 1 case the larger cell gave no barrier. In one more the two cells' lowest sites were unlike structures, 2.8 eV apart.", "In 11 random cases on flat metals, a wider cell changed barriers by a mean of 0.01 eV (3% of their mean size) and at most 0.07 eV, and adsorption energies by a mean of 0.04 eV (1% of their mean size) and at most 0.11 eV. In one more the two cells' lowest sites were unlike structures, 1.1 eV apart."], "meanings": "An adsorption energy is from the clean slab and the free atom, and is negative where the atom binds. A barrier for hopping is the highest saddle on the lowest route that was found from the adatom's lowest site to a copy of it, less that site's energy. A structure counts as rearranged, and not as a site, if an atom of the slab has left its place, or if the adatom lies over 2 Å below where it would touch the slab from above (by covalent radii). In an exchange the adatom takes a surface atom's place, and that atom becomes the adatom. Its barrier also counts from the lowest site.", "doubts": ["Some of these results are doubtful; see the notes after them."], "energies_eV": {"barrier for hopping, in the easiest direction": {"r²SCAN+rVV10": 0.437, "PBEsol": 0.38, "RPBE": 0.129}, "barrier for hopping, in any other direction": {"PBEsol": 0.38, "RPBE": 0.129}, "barrier for exchange with a surface atom": {"r²SCAN+rVV10": 0.516, "PBEsol": 0.89}, "adsorption energy": {"RPBE": -4.042}}, "not_found": ["The barrier for hopping in any other direction isn't given in r²SCAN+rVV10, as r²SCAN+rVV10's lowest route is at its top mostly a shift of the whole reconstructed layer, and not a move of the adatom. That route's top lies 0.79 eV above the site.", "The barrier for exchange with a surface atom isn't given in RPBE, as RPBE's lowest route slides a whole endless row of the surface, which only so small a cell allows. That route's top lies 0.41 eV above the site.", "The adsorption energy isn't given in r²SCAN+rVV10 and PBEsol, as the adatom seems to set off a change of the whole top layer, which the clean slab lacks.", "The adsorption energy in the rearranged structure isn't given in r²SCAN+rVV10, as the adatom seems to set off a change of the whole top layer, which the clean slab lacks."], "agreement_between_methods": ["Of the easiest hop and exchange, the easiest hop is lower in r²SCAN+rVV10 and PBEsol."], "routes_in_r²SCAN+rVV10": {"barrier for hopping, in the easiest direction": "On the corrected potential the route has 3 moves, of 1.6, 1.6 and 0.1 Å, and advances by (-1.3, 2.2) Å. A move of under 0.3 Å is the surface's own rearrangement, such as a dimer's flip.", "barrier for exchange with a surface atom": "On the corrected potential the Rh atom that is pushed out ends 2.6 Å from where the adatom was."}, "sites_and_saddles_in_r²SCAN+rVV10": {"lowest site": {"nearest_neighbours_A": "1 Rh at 2.39, 1 Rh at 2.44, 1 Rh at 2.48, 1 Rh at 2.63, 1 Rh at 2.66, 1 Rh at 2.84", "height_over_the_clean_slab's_outermost_atom_A": 0.89, "most_displaced_atom_of_the_slab": "Rh, by 1.36 Å, with its neighbours 1 Mo at 2.39, 1 Rh at 2.50, 1 Rh at 2.51, 2 Rh at 2.54, 1 Rh at 2.55, 1 Rh at 2.60, 1 Rh at 2.63, 1 Rh at 2.65 Å", "adatom's_Bader_charge_e": 0.88, "adatom's_Hirshfeld_moment_muB": -0.63, "cell's_moment_muB": 3.42, "atoms_around_the_adatom_A": "Mo 0.00 0.00 0.00; Rh 1.48 0.91 -1.64; Rh -2.22 0.28 -0.97; Rh -0.98 -1.96 -1.17; Rh 1.61 -1.70 -1.20; Rh -0.67 2.30 -1.16; Rh 2.81 0.13 0.34; Rh 1.58 2.47 0.32; Rh -1.20 -0.62 -3.47; Rh 1.41 -0.59 -3.69; Rh 0.13 1.60 -3.68; Rh -3.49 -2.00 -0.75"}, "saddle of the hop in the easiest direction": {"energy_over_the_lowest_site_eV": 0.437, "nearest_neighbours_A": "2 Rh at 2.36, 1 Rh at 2.45, 1 Rh at 2.52, 1 Rh at 2.82", "height_over_the_clean_slab's_outermost_atom_A": 1.47, "most_displaced_atom_of_the_slab": "Rh, by 1.02 Å, with its neighbours 1 Rh at 2.54, 1 Rh at 2.58, 1 Rh at 2.60, 1 Rh at 2.62, 1 Rh at 2.63, 1 Rh at 2.66, 1 Rh at 2.70, 1 Rh at 2.72 Å", "adatom's_Bader_charge_e": 0.8, "adatom's_Hirshfeld_moment_muB": -0.34, "cell's_moment_muB": 6.85, "adatom's_rough_share_of_the_motion_along_the_path": 0.29, "atoms_around_the_adatom_A": "Mo 0.00 0.00 0.00; Rh -1.54 -1.54 -0.92; Rh -0.04 0.86 -2.20; Rh 2.20 0.64 -0.88; Rh 0.89 -1.48 -1.83; Rh 0.69 2.68 -0.52; Rh -2.73 0.57 -1.73; Rh -1.55 2.86 -1.84; Rh 3.35 -1.57 -0.84; Rh -0.46 -3.73 -1.82"}, "saddle of the hop in another direction, whose barrier isn't given": {"energy_over_the_lowest_site_eV": 0.79, "nearest_neighbours_A": "1 Rh at 2.34, 1 Rh at 2.40, 1 Rh at 2.45, 1 Rh at 2.59, 1 Rh at 2.69", "height_over_the_clean_slab's_outermost_atom_A": 1.55, "most_displaced_atom_of_the_slab": "Rh, by 1.25 Å, with its neighbours 1 Rh at 2.60, 1 Rh at 2.63, 1 Rh at 2.65, 1 Rh at 2.67, 1 Rh at 2.68, 1 Mo at 2.69, 1 Rh at 2.70, 1 Rh at 2.72 Å", "adatom's_Bader_charge_e": 0.8, "adatom's_Hirshfeld_moment_muB": -0.41, "cell's_moment_muB": 5.29, "adatom's_rough_share_of_the_motion_along_the_path": 0.02, "atoms_around_the_adatom_A": "Mo 0.00 0.00 0.00; Rh 0.19 -0.56 -2.26; Rh -2.20 -0.32 -0.91; Rh 1.58 1.56 -1.02; Rh -0.87 1.79 -1.66; Rh -0.73 -2.49 -0.70; Rh 1.67 -2.56 -1.70; Rh 2.85 -0.38 -2.08"}, "saddle of the exchange": {"energy_over_the_lowest_site_eV": 0.516, "nearest_neighbours_A": "1 Rh at 2.30, 1 Rh at 2.39, 1 Rh at 2.40, 1 Rh at 2.48", "height_over_the_clean_slab's_outermost_atom_A": 1.54, "most_displaced_atom_of_the_slab": "Rh, by 1.34 Å, with its neighbours 1 Mo at 2.30, 2 Rh at 2.54, 2 Rh at 2.59 Å", "adatom's_Bader_charge_e": 0.79, "adatom's_Hirshfeld_moment_muB": -0.07, "cell's_moment_muB": 2.05, "adatom's_rough_share_of_the_motion_along_the_path": 0.2, "atoms_around_the_adatom_A": "Mo 0.00 0.00 0.00; Rh 0.03 -2.26 -0.39; Rh -1.24 0.19 -2.04; Rh 1.29 0.18 -2.02; Rh 0.03 2.26 -1.02; Rh -2.42 -1.75 -0.84; Rh 2.48 -1.75 -0.83; Rh -2.43 2.53 -1.91; Rh 2.49 2.53 -1.90"}, "end of the exchange": {"place": "in the place of the atom that it pushed out", "nearest_neighbours_A": "1 Rh at 2.39, 2 Rh at 2.52, 1 Rh at 2.56, 1 Rh at 2.59, 2 Rh at 2.62, 1 Rh at 2.63, 1 Rh at 2.75, 1 Rh at 2.84", "height_over_the_clean_slab's_outermost_atom_A": -0.41, "most_displaced_atom_of_the_slab": "Rh, by 2.08 Å, with its neighbours 1 Mo at 2.39, 1 Rh at 2.54, 1 Rh at 2.61, 1 Rh at 2.63 Å", "adatom's_Bader_charge_e": 1.09, "adatom's_Hirshfeld_moment_muB": -0.05, "cell's_moment_muB": 5.07, "atoms_around_the_adatom_A": "Mo 0.00 0.00 0.00; Rh -0.47 -1.29 1.96; Rh -1.14 2.21 0.38; Rh 1.32 -2.13 0.23; Rh 1.18 -0.79 -2.13; Rh -0.14 1.38 -2.19; Rh 2.62 0.08 -0.05; Rh -2.47 0.01 0.90; Rh 1.39 2.23 -0.09; Rh -1.45 -0.80 -2.20; Rh -1.68 -2.28 -0.05; Rh -2.68 1.30 -1.59; Rh -0.13 -3.03 -1.97; Rh 2.52 1.44 -2.36; Rh -3.90 -1.03 -1.09"}, "other site 1": {"energy_over_the_lowest_site_eV": 0.024, "nearest_neighbours_A": "3 Rh at 2.41, 1 Rh at 2.77, 2 Rh at 2.78", "height_over_the_clean_slab's_outermost_atom_A": 1.46, "most_displaced_atom_of_the_slab": "Rh, by 1.24 Å, with its neighbours 2 Rh at 2.60, 1 Rh at 2.63, 1 Rh at 2.64, 2 Rh at 2.65, 3 Rh at 2.69, 1 Cu at 2.75, 2 Rh at 2.93 Å", "adatom's_Bader_charge_e": 0.75, "adatom's_Hirshfeld_moment_muB": -0.2, "cell's_moment_muB": 4.92, "atoms_around_the_adatom_A": "Mo 0.00 0.00 0.00; Rh 0.01 -1.48 -1.90; Rh -1.28 0.75 -1.90; Rh 1.29 0.75 -1.89; Rh -2.31 -1.33 -0.75; Rh 2.32 -1.33 -0.75; Rh 0.01 2.68 -0.75; Rh 0.01 0.00 -4.16"}, "other site 2": {"energy_over_the_lowest_site_eV": 0.024, "nearest_neighbours_A": "3 Rh at 2.41, 1 Rh at 2.76, 1 Rh at 2.78, 1 Rh at 2.79", "height_over_the_clean_slab's_outermost_atom_A": 1.46, "most_displaced_atom_of_the_slab": "Rh, by 1.22 Å, with its neighbours 2 Rh at 2.60, 2 Rh at 2.64, 2 Rh at 2.65, 2 Rh at 2.69, 1 Rh at 2.70, 1 Cu at 2.75, 2 Rh at 2.94 Å", "adatom's_Bader_charge_e": 0.75, "adatom's_Hirshfeld_moment_muB": -0.21, "cell's_moment_muB": 4.99, "atoms_around_the_adatom_A": "Mo 0.00 0.00 0.00; Rh 0.01 -1.48 -1.90; Rh -1.28 0.75 -1.90; Rh 1.30 0.75 -1.89; Rh -2.31 -1.33 -0.74; Rh 2.33 -1.33 -0.75; Rh 0.01 2.69 -0.75; Rh 0.01 0.01 -4.16"}, "rearranged structure": {"energy_over_the_lowest_site_eV": -0.876, "place": "beneath the surface", "nearest_neighbours_A": "1 Rh at 2.45, 2 Rh at 2.48, 2 Rh at 2.56, 2 Rh at 2.58, 1 Rh at 2.60, 2 Rh at 2.63", "height_over_the_clean_slab's_outermost_atom_A": -0.47, "most_displaced_atom_of_the_slab": "Rh, by 2.74 Å, with its neighbours 1 Mo at 2.45, 2 Rh at 2.56, 2 Rh at 2.76 Å", "adatom's_Bader_charge_e": 1.09, "adatom's_Hirshfeld_moment_muB": -0.01, "cell's_moment_muB": 4.9, "atoms_around_the_adatom_A": "Mo 0.00 0.00 0.00; Rh 1.10 -0.64 2.09; Rh -2.47 -0.12 0.09; Rh -1.13 2.20 0.09; Rh 2.56 -0.02 0.08; Rh 1.29 -2.21 0.08; Rh 1.27 1.94 1.13; Rh -1.05 -2.07 1.13; Rh 1.28 -0.74 -2.14; Rh -1.27 -0.78 -2.17; Rh 0.04 1.49 -2.17; Rh -2.49 1.44 -2.09; Rh -0.02 -2.92 -2.16; Rh 2.52 1.48 -2.16; Rh -2.41 -2.86 -1.01; Rh 1.27 3.51 -1.01"}}, "in_the_other_searches": {"PBEsol": {"lowest site": {"nearest_neighbours_A": "3 Rh at 2.40, 1 Rh at 2.81, 2 Rh at 2.82", "size_of_the_adatom's_moment_muB": 0.0}, "saddle of the easiest hop": {"nearest_neighbours_A": "1 Rh at 2.31, 1 Rh at 2.43, 1 Rh at 2.50, 1 Rh at 2.58", "size_of_the_adatom's_moment_muB": 0.0}}, "RPBE": {"lowest site": {"place": "0.3 Å from an hcp hollow (above an atom of the second layer)", "nearest_neighbours_A": "3 Rh at 2.32", "size_of_the_adatom's_moment_muB": 0.0}, "saddle of the easiest hop": {"place": "0.4 Å from an fcc hollow (above no atom of the second layer)", "nearest_neighbours_A": "2 Rh at 2.34, 1 Rh at 2.39, 1 Rh at 2.77", "size_of_the_adatom's_moment_muB": 0.0}}}, "clean_surface": {"work_function_eV": {"r²SCAN+rVV10": 5.29, "PBEsol": 5.4, "RPBE": 5.06}, "top_layer's_d_band_centre_from_the_Fermi_level_eV": {"r²SCAN+rVV10": {"Rh": -2.21}}, "largest_Hirshfeld_moment_of_an_atom_muB": {"r²SCAN+rVV10": 0.21, "PBEsol": 0.0, "RPBE": 0.0}}, "free_atom": {"moment_muB": {"r²SCAN+rVV10": 6.0, "PBEsol": 6.0, "RPBE": 6.0}}, "notes_on_the_results": {"doubts": ["The search in r²SCAN+rVV10 ended with a site or path that DFT hadn't converged and that might change a barrier.", "The search in r²SCAN+rVV10 stopped at its limit of paths or time, with rival routes untraced, so a barrier may be too high, and the direction that is called the easiest is only the easiest that was found.", "PBEsol converged on a lower saddle than the one given, which the search's last paths don't include, so it may have missed a lower route.", "The search met a structure in which the atom has gone beneath the surface, or displaced or reacted with its atoms, and which is 0.88 eV lower in r²SCAN+rVV10, 0.71 eV lower in PBEsol and 1.38 eV lower in RPBE. So any barriers are those of a metastable adatom, and the barrier to that structure, which wasn't calculated, may be lower.", "In r²SCAN+rVV10 and PBEsol a path between sites that is lower than the hop leads down into a rearranged structure, on the corrected potential. It wasn't counted as a hop, so the atom may well sink or react before it hops, and no rates are given.", "The separate search in RPBE gave a lower barrier for hopping in the easiest direction. Its saddle isn't quite r²SCAN+rVV10's, so the difference may be a missed path's, and not the functional's.", "At the lowest site one of the slab's atoms has moved by 1.4 Å, so the adatom is partly embedded or the surface has buckled under it.", "At the lowest site an atom far from the adatom has moved by 0.5 Å, so its energy probably depends on the cell's size.", "At the saddle of the hop in the easiest direction an atom far from the adatom has moved by 0.9 Å, so its energy probably depends on the cell's size.", "At the saddle of the exchange an atom far from the adatom has moved by 1.1 Å, so its energy probably depends on the cell's size.", "At the end of the exchange an atom far from the adatom has moved by 0.6 Å, so its energy probably depends on the cell's size.", "At the rearranged structure an atom far from the adatom has moved by 1.3 Å, so its energy probably depends on the cell's size.", "For the saddle of the exchange, the program warned in r²SCAN+rVV10 that it couldn't confirm the electronic state as the lowest.", "The clean slab is magnetic in r²SCAN+rVV10 (up to 0.21 μB on an atom), but not in PBEsol and RPBE. That magnetism may be an error of the functional, which its values then carry."]}, "run_times": ["r²SCAN+rVV10 relaxation of a bulk metal in the DFT code (1 atoms): 8 s on 8 vCPUs (AMD EPYC).", "r²SCAN+rVV10 relaxation of a clean slab (80 atoms): 846 s on 16 vCPUs (AMD EPYC).", "search for sites and paths on the learned potential PET-MAD-S v1.6.0 (81 atoms): 8,660 s on 8 vCPUs (AMD EPYC).", "r²SCAN+rVV10 single points that steer the search in the DFT code, 78 runs (81 atoms): 319 to 1,717 s each on 16 vCPUs (AMD EPYC, AMD EPYC 9755, Intel Xeon, Intel Xeon 6975P-C).", "search for sites and paths on the learned potential PET-MAD-S v1.6.0, corrected to the DFT points so far, 17 runs (81 atoms): 1,095 to 12,330 s each on 16 vCPUs (AMD EPYC, Intel Xeon).", "r²SCAN+rVV10 points that settle a minimum, and its search for lower states, in the DFT code, 5 runs (81 atoms): 1,177 to 1,787 s each on 16 vCPUs (AMD EPYC, AMD EPYC 9755, Intel Xeon, Intel Xeon 6975P-C).", "r²SCAN+rVV10 points that settle a saddle, and its search for lower states, in the DFT code, 23 runs (81 atoms): 1,083 to 4,380 s each on 16 vCPUs (AMD EPYC, AMD EPYC 9755, Intel Xeon, Intel Xeon 6975P-C).", "r²SCAN+rVV10 single points that steer the search in the DFT code, 23 runs (81 atoms): 16 to 36 s each on one H100.", "r²SCAN+rVV10 points that settle a minimum, and its search for lower states, in the DFT code, 5 runs (81 atoms): 66 to 151 s each on one H100.", "r²SCAN+rVV10 points that settle a saddle, and its search for lower states, in the DFT code, 7 runs (81 atoms): 77 to 152 s each on one H100.", "r²SCAN+rVV10 single point of a clean slab, with the search for lower states, in the DFT code (80 atoms): 1,785 s on 16 vCPUs (AMD EPYC).", "r²SCAN+rVV10 states of a free atom in the DFT code (1 atoms): 25 s on 8 vCPUs (AMD EPYC).", "PBEsol relaxation of a bulk metal in the DFT code (1 atoms): 7 s on 8 vCPUs (AMD EPYC).", "PBEsol relaxation of a clean slab, 2 runs (80 atoms): 59 to 263 s each on 16 vCPUs (AMD EPYC).", "PBEsol single point of a clean slab, with the search for lower states, in the DFT code (80 atoms): 543 s on 16 vCPUs (Intel Xeon).", "PBEsol states of a free atom in the DFT code (1 atoms): 10 s on 8 vCPUs (AMD EPYC).", "PBEsol points that settle a saddle, and its search for lower states, in the DFT code, 14 runs (81 atoms): 30 to 182 s each on one H100.", "PBEsol points that settle a minimum, and its search for lower states, in the DFT code, 9 runs (81 atoms): 39 to 87 s each on one H100.", "PBEsol single points that steer the search in the DFT code, 12 runs (81 atoms): 10 to 21 s each on one H100.", "search for sites and paths on the learned potential PET-MAD-S v1.6.0, corrected to the DFT points so far, 16 runs (81 atoms): 790 to 11,446 s each on 8 vCPUs (AMD EPYC, Intel Xeon).", "RPBE relaxation of a bulk metal in the DFT code (1 atoms): 6 s on 8 vCPUs (AMD EPYC).", "RPBE relaxation of a clean slab, 2 runs (80 atoms): 54 to 247 s each on 16 vCPUs (AMD EPYC).", "RPBE single point of a clean slab, with the search for lower states, in the DFT code (80 atoms): 474 s on 16 vCPUs (Intel Xeon).", "RPBE states of a free atom in the DFT code (1 atoms): 9 s on 8 vCPUs (AMD EPYC).", "RPBE points that settle a saddle, and its search for lower states, in the DFT code, 16 runs (81 atoms): 48 to 194 s each on one H100.", "RPBE points that settle a minimum, and its search for lower states, in the DFT code, 8 runs (81 atoms): 50 to 101 s each on one H100.", "RPBE single points that steer the search in the DFT code, 18 runs (81 atoms): 12 to 35 s each on one H100."]}